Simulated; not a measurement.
{"formula": "K2Li4AsP", "space_group": "Pmm2", "property": "Bader charges", "method": {"name": "r²SCAN, with Bader's analysis of the density", "program": "our DFT code", "known_error": "In our tests on over 100 crystals, our DFT code's and VASP's mean charges of an element differed by 0.01 e in the median, and by about 0.3 e at most, in perchlorates, where our DFT code's match a calculation with all the electrons."}, "notes": ["A Bader charge is not an oxidation state: in a salt it's usually smaller, and in an alloy it also counts how the atoms share the space.", "Our own script averages the atoms' charges, and gives any maximum of the density on a bond between two like atoms of a non-metal or metalloid to those atoms.", "The remaining notes are on the crystal's structure and ground state.", "The gap in r²SCAN is typically 20 to 30% too narrow, by our tests."], "values": {"mean_charges_e": {"K": 0.74, "Li": 0.85, "As": -2.42, "P": -2.45}, "mean_basin_volumes_Å3": {"K": 24.9, "Li": 4.1, "As": 58.1, "P": 55.5}}, "structure": {"cell": {"a": 4.381, "b": 6.604, "c": 6.213}, "sites": [["K", "1a", 0, 0, 0], ["K", "1d", 0.5, 0.5, 0.1963], ["Li", "2g", 0, 0.1909, 0.4978], ["Li", "2h", 0.5, 0.3007, 0.688], ["As", "1b", 0, 0.5, 0.7563], ["P", "1c", 0.5, 0, 0.4391]], "relaxed_in": "r²SCAN", "starting_structure": "a calculated one from the Open Quantum Materials Database"}, "ground_state": {"method": "r²SCAN", "program": "our DFT code", "energy_above_hull_meV_per_atom": 5, "magnetic_order": "none"}, "run_times": {"this_property": ["Our DFT code, r²SCAN single point with Bader charges (8 atoms, 192 k-points): 18 s on 4 vCPUs (Intel Xeon)."]}}